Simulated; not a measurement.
{"formula": "Sr3SeO6", "space_group": "P2_1/c", "property": "phonon spectrum", "method": {"name": "harmonic phonons by finite displacements in r²SCAN", "program": "The DFT code for the forces and phonopy 4.13 for the interpolation, with our own scripts for the force constants and sums", "known_error": "In our tests of r²SCAN on insulators without moments, the highest optical frequency at Γ, without any longitudinal shift, was typically 1.3% from the measured one (91 crystals) and the entropy at 298 K 1.2% (62), with nine in ten within about 6 and 4%, but one soft polar mode was 30% too low."}, "notes": ["The force constants are from frozen waves at 8 distinct wavevectors, on a superlattice that is at least 11 Å across.", "The LO–TO splitting is from Born charges and ε∞ found by perturbation theory with r²SCAN.", "The sums over the modes are given whether or not the crystal survives to each temperature, and leave out anharmonicity and thermal expansion.", "An instability between the calculated wavevectors could be missed, as could a weak one to a uniform strain.", "The Debye temperature is that of a Debye spectrum with the same mean frequency, and can lie far from the usual one, which rests on the sound waves.", "The dispersion's lines are in the reciprocal axes of the conventional cell, and run from Γ up to the wave that doubles the primitive cell. A point with * is interpolated, which is least sure for the lowest branches, and can make a real mode imaginary. At ζ = 0 the longitudinal modes have their shift for that direction.", "Wavevectors q are in the reciprocal axes of the conventional cell.", "The remaining notes are on the crystal's structure and ground state.", "The crystal lies 26 meV per atom above another structure of this formula, one built by analogy with a form of Sr₃WO₆, in space group Cc.", "The gap in r²SCAN is typically 20 to 30% too narrow, by our tests."], "values": {"has_imaginary_modes": false, "highest_frequency_cm-1": 715, "optical_frequencies_at_gamma_cm-1": [86, 90, 97, 97, 104, 115, 122, 126, 127, 129, 136, 141, 144, 144, 153, 157, 158, 160, 169, 195, 198, 204, 211, 215, 216, 220, 221, 312, 320, 325, 332, 342, 356, 447, 448, 449, 453, 456, 471, 472, 473, 475, 476, 493, 530, 546, 556, 557, 590, 592, 599, 599, 609, 610, 644, 712, 715], "frequencies_at_zone_boundary_cm-1": {"q = (0, 1/2, 1/2)": [38, 38, 86, 86, 94, 94, 98, 98, 103, 103, 126, 126, 136, 136, 162, 162, 164, 164, 178, 178, 186, 186, 195, 195, 198, 198, 205, 205, 222, 222, 320, 320, 338, 338, 350, 350, 456, 456, 456, 456, 462, 462, 468, 468, 491, 491, 529, 529, 543, 543, 553, 553, 597, 597, 609, 609, 692, 692, 713, 713], "q = (1/2, 0, 0)": [40, 41, 71, 83, 96, 96, 98, 108, 112, 114, 117, 124, 126, 138, 146, 156, 162, 165, 171, 178, 183, 187, 199, 199, 200, 201, 205, 207, 219, 224, 315, 316, 334, 338, 345, 347, 451, 451, 455, 458, 460, 462, 465, 472, 492, 495, 535, 535, 541, 544, 552, 553, 597, 598, 606, 608, 689, 692, 714, 714], "q = (1/2, 1/2, 0)": [51, 51, 71, 71, 94, 94, 99, 99, 101, 101, 119, 119, 141, 141, 150, 150, 155, 155, 169, 169, 174, 174, 202, 202, 207, 207, 218, 218, 222, 222, 326, 326, 337, 337, 347, 347, 448, 448, 461, 461, 463, 463, 470, 470, 510, 510, 519, 519, 556, 556, 589, 589, 590, 590, 607, 607, 661, 661, 712, 712], "q = (0, 0, 1/2)": [52, 52, 57, 57, 100, 100, 112, 112, 117, 117, 121, 121, 129, 129, 141, 141, 148, 148, 165, 165, 168, 168, 203, 203, 215, 215, 218, 218, 224, 224, 321, 321, 326, 326, 348, 348, 448, 448, 454, 454, 471, 471, 476, 476, 484, 484, 522, 522, 552, 552, 570, 570, 591, 591, 609, 609, 680, 680, 714, 714], "q = (0, 1/2, 0)": [66, 66, 74, 74, 91, 91, 99, 99, 107, 107, 113, 113, 135, 135, 150, 150, 165, 165, 176, 176, 183, 183, 194, 194, 204, 204, 210, 210, 225, 225, 320, 320, 339, 339, 350, 350, 447, 447, 461, 461, 465, 465, 471, 471, 498, 498, 516, 516, 553, 553, 566, 566, 598, 598, 605, 605, 682, 682, 713, 713], "q = (1/2, 1/2, 1/2)": [70, 70, 79, 79, 86, 86, 92, 92, 110, 110, 110, 110, 124, 124, 142, 142, 153, 153, 159, 159, 179, 179, 202, 202, 213, 213, 222, 222, 225, 225, 321, 321, 336, 336, 349, 349, 448, 448, 462, 462, 468, 468, 474, 474, 491, 491, 534, 534, 557, 557, 591, 591, 601, 601, 608, 608, 645, 645, 712, 712], "q = (1/2, 0, 1/2)": [71, 71, 78, 78, 83, 83, 98, 98, 111, 111, 122, 122, 131, 131, 141, 141, 159, 159, 168, 168, 181, 181, 194, 194, 213, 213, 216, 216, 221, 221, 324, 324, 328, 328, 348, 348, 451, 451, 456, 456, 459, 459, 470, 470, 501, 501, 528, 528, 545, 545, 570, 570, 597, 597, 601, 601, 682, 682, 714, 714]}, "dispersion_cm-1": {"(ζ, 0, 0)": {"ζ = 0": [0, 0, 0, 86, 90, 97, 98, 104, 115, 122, 127, 127, 129, 136, 144, 144, 146, 157, 158, 160, 166, 169, 195, 198, 211, 215, 216, 217, 221, 256, 312, 320, 325, 332, 342, 356, 447, 448, 449, 456, 471, 472, 472, 475, 476, 493, 530, 535, 546, 556, 557, 590, 592, 599, 606, 610, 644, 695, 712, 715], "ζ = 1/4*": [51, 54, 66, 74, 84, 94, 98, 104, 115, 119, 121, 129, 134, 136, 137, 153, 153, 158, 160, 165, 169, 179, 191, 195, 202, 208, 217, 221, 222, 246, 315, 322, 328, 333, 345, 350, 447, 448, 454, 454, 465, 466, 468, 476, 482, 503, 527, 537, 544, 550, 554, 574, 593, 596, 604, 606, 673, 692, 713, 715], "ζ = 1/2": [40, 41, 71, 83, 96, 96, 98, 108, 112, 114, 117, 124, 126, 138, 146, 156, 162, 165, 171, 178, 183, 187, 199, 199, 200, 201, 205, 207, 219, 224, 315, 316, 334, 338, 345, 347, 451, 451, 455, 458, 460, 462, 465, 472, 492, 495, 535, 535, 541, 544, 552, 553, 597, 598, 606, 608, 689, 692, 714, 714]}, "(0, ζ, 0)": {"ζ = 0": [0, 0, 0, 86, 90, 97, 97, 105, 115, 122, 126, 129, 130, 136, 141, 144, 147, 153, 157, 158, 169, 170, 198, 204, 208, 211, 215, 220, 221, 255, 312, 321, 325, 332, 343, 356, 448, 449, 453, 456, 471, 472, 473, 474, 475, 493, 527, 532, 546, 556, 557, 589, 598, 599, 608, 609, 644, 692, 712, 715], "ζ = 1/4*": [41, 51, 67, 79, 88, 90, 101, 103, 114, 115, 124, 125, 131, 134, 143, 144, 147, 158, 162, 165, 173, 183, 195, 203, 206, 210, 212, 215, 217, 248, 315, 324, 328, 338, 344, 354, 447, 449, 454, 459, 469, 470, 471, 473, 479, 504, 518, 526, 551, 556, 558, 581, 599, 599, 605, 606, 661, 691, 712, 715], "ζ = 1/2": [66, 66, 74, 74, 91, 91, 99, 99, 107, 107, 113, 113, 135, 135, 150, 150, 165, 165, 176, 176, 183, 183, 194, 194, 204, 204, 210, 210, 225, 225, 320, 320, 339, 339, 350, 350, 447, 447, 461, 461, 465, 465, 471, 471, 498, 498, 516, 516, 553, 553, 566, 566, 598, 598, 605, 605, 682, 682, 713, 713]}, "(0, 0, ζ)": {"ζ = 0": [0, 0, 0, 86, 90, 97, 97, 104, 115, 122, 127, 129, 129, 136, 144, 144, 152, 157, 158, 160, 160, 169, 195, 200, 211, 215, 216, 219, 221, 254, 312, 320, 326, 332, 342, 356, 447, 448, 452, 456, 471, 472, 473, 475, 476, 493, 529, 530, 546, 556, 557, 591, 592, 599, 609, 610, 644, 694, 712, 715], "ζ = 1/4*": [29, 30, 65, 73, 77, 97, 107, 111, 112, 118, 121, 129, 131, 132, 141, 149, 151, 152, 160, 164, 168, 170, 195, 202, 204, 213, 219, 220, 224, 244, 315, 322, 325, 330, 344, 354, 448, 448, 453, 455, 471, 472, 474, 476, 477, 490, 524, 527, 548, 555, 560, 585, 591, 592, 609, 609, 660, 691, 713, 715], "ζ = 1/2": [52, 52, 57, 57, 100, 100, 112, 112, 117, 117, 121, 121, 129, 129, 141, 141, 148, 148, 165, 165, 168, 168, 203, 203, 215, 215, 218, 218, 224, 224, 321, 321, 326, 326, 348, 348, 448, 448, 454, 454, 471, 471, 476, 476, 484, 484, 522, 522, 552, 552, 570, 570, 591, 591, 609, 609, 680, 680, 714, 714]}}, "density_of_states": {"bin_width_cm-1": 40, "percent_of_modes": [0, 6, 12, 11, 10, 10, 0, 1, 9, 0, 0, 13, 4, 7, 6, 3, 2, 5]}, "mean_frequency_cm-1": 325, "mean_frequency_by_element_cm-1": {"Sr": 142, "Se": 325, "O": 417}, "debye_temperature_of_the_mean_frequency_K": 624, "widest_gap_cm-1": 88, "branch_groups": [{"branches": 30, "range_cm-1": [0, 259], "kinetic_energy_percent": {"Sr": 59, "O": 31, "Se": 10}}, {"branches": 6, "range_cm-1": [312, 356], "kinetic_energy_percent": {"O": 97}}, {"branches": 20, "range_cm-1": [444, 610], "kinetic_energy_percent": {"O": 86, "Se": 13}}, {"branches": 2, "range_cm-1": [644, 696], "kinetic_energy_percent": {"O": 88, "Se": 11}}, {"branches": 2, "range_cm-1": [712, 715], "kinetic_energy_percent": {"O": 99}}], "zero_point_energy_meV_per_atom": 60.5, "vibrational_free_energy_meV_per_atom": {"50 K": 60, "100 K": 58, "200 K": 46, "298 K": 27, "600 K": -70, "1000 K": -254}, "vibrational_entropy_J_per_K_mol_atoms": {"50 K": 2.0, "100 K": 6.6, "200 K": 15.4, "298 K": 22.6, "600 K": 37.9, "1000 K": 50.1}, "isochoric_heat_capacity_J_per_K_mol_atoms": {"50 K": 4.2, "100 K": 9.5, "200 K": 16.1, "298 K": 19.7, "600 K": 23.3, "1000 K": 24.3}, "isochoric_specific_heat_at_298_K_J_per_g_K": 0.45, "mean_on_site_force_constant_N_per_m": {"Sr": 128, "Se": 637, "O": 196}, "rms_displacement_along_one_axis_at_298_K_Å": {"Sr": 0.089, "Se": 0.06, "O": 0.104}, "rms_displacement_along_one_axis_at_0_K_Å": {"Sr": 0.041, "Se": 0.032, "O": 0.061}, "rms_displacement_by_axis_at_298_K_Å": {"Sr": {"a": 0.089, "b": 0.09, "c": 0.088}, "Se": {"a": 0.06, "b": 0.061, "c": 0.059}, "O": {"a": 0.103, "b": 0.103, "c": 0.104}}}, "structure": {"cell": {"a": 5.78, "b": 5.84, "c": 9.974, "beta": 124.71}, "sites": [["Sr", "2a", 0, 0, 0], ["Sr", "4e", 0.26, 0.0369, 0.7506], ["Se", "2d", 0.5, 0, 0.5], ["O", "4e", 0.2116, 0.0236, 0.2869], ["O", "4e", 0.2881, 0.6816, 0.0368], ["O", "4e", 0.3694, 0.2494, 0.0452]], "relaxed_in": "r²SCAN", "starting_structure": "a calculated one from the Alexandria database"}, "ground_state": {"method": "r²SCAN", "program": "dft", "energy_above_hull_meV_per_atom": 26, "magnetic_order": "none"}, "notes_on_the_results": {"notes": ["The optical frequencies at Γ are without the shift of the longitudinal modes, which takes none above the highest.", "The zone's boundary is listed only where a wave doubles the cell. The softest mode there has 60% of its kinetic energy on Sr and 40% on O. O moves furthest."]}, "run_times": {"this_property": ["r²SCAN single point, 37 runs (20 atoms, 32 k-points): 19 to 22 s each on 4 vCPUs (AMD EPYC), summing to 13 min.", "r²SCAN single point, 109 runs (40 atoms, 16 k-points): 7 to 54 s each on 16 vCPUs, summing to 22 min.", "r²SCAN DFPT permittivity and Born charges with their ground state (20 atoms, 36 k-points, further k-points of its own for the field's response): 18 s on 16 vCPUs (AMD EPYC).", "phonopy, phonon spectrum and thermal properties from given force constants (20 atoms): 6 s on 4 vCPUs (AMD EPYC).", "phonopy, phonon density of states from given force constants (20 atoms): 3 s on 4 vCPUs (AMD EPYC).", "phonopy, phonon dispersion from given force constants (20 atoms): 2 s on 4 vCPUs (AMD EPYC).", "Together these used 6.7 vCPU-hours."]}}